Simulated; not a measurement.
{"formula": "Sc2Si2O7", "space_group": "C2/m", "property": "surface energy and band edges", "of": {"face": "(1 1 1)", "termination": "O, with ScO at 0.58 Å beneath it as cut"}, "method": {"name": "r²SCAN on a slab, with HSE06 for the band edges that are marked so", "program": "dft", "known_error": "In our tests on ten faces, ionisation energies were on average 0.4 eV off in HSE06 and 0.8 in r²SCAN, and up to 1.1 and 1.7 too low (MgO), and seven faces' affinities 0.3 and 0.4 eV off on average, and up to 0.9 and 1.2; the surface energy is untested."}, "notes": ["The band edges are the crystal's own, and leave out the face's states in the gap.", "The cut breaks 5.0 Sc–O (2.09 Å) and 5.0 Si–O (1.63 Å) bonds per nm², for the two new faces together.", "The slab is bare and stoichiometric. A learned potential (PET-OMat) chose its cut and starting positions, from which r²SCAN relaxed it, with its middle held. A reconstruction may have been missed.", "The remaining notes are on the crystal's structure and ground state.", "The gap in r²SCAN is typically 20 to 30% too narrow, by our tests."], "caution": "Some of these results are doubtful; see the notes after them.", "structure": {"cell": {"a": 6.514, "b": 8.499, "c": 4.688, "beta": 102.8}, "sites": [["Sc", "4g", 0, 0.3097, 0], ["Si", "4i", 0.224, 0, 0.408], ["O", "2c", 0, 0, 0.5], ["O", "4i", 0.3939, 0, 0.7205], ["O", "8j", 0.236, 0.1576, 0.2132]], "relaxed_in": "r²SCAN", "starting_structure": "a measured one from the Crystallography Open Database", "slab": {"atoms": 66, "thickness_A": 18.8, "surface_cell": {"a": 5.35, "b": 7.58, "gamma": 84.2}}}, "values": {"surface_energy_J_per_m2": 1.26, "ionisation_energy_eV": 7.25, "electron_affinity_eV": 2.3, "ionisation_energy_hse06_eV": 8.04, "electron_affinity_hse06_eV": 1.66, "gap_at_face_eV": 4.49, "filled_surface_states_above_valence_top_eV": 0.46, "tensile_surface_stress_averaged_over_directions_N_per_m": 0.4, "outer_atoms_move_out_from_slab_middle_A": {"O": -0.2}}, "ground_state": {"method": "r²SCAN", "program": "dft", "energy_above_hull_meV_per_atom": 0, "magnetic_order": "none"}, "notes_on_the_results": {"notes": ["Relaxing forms new Si–O bonds of 1.65 Å in place of severed ones.", "It moves O atoms by up to 1.5 Å, so the values are of a face that has rearranged, and may no longer end as it was cut."]}, "run_times": {"this_property": ["The learned potential PET-OMat, screening and relaxations of candidate slabs, 3 runs (at most 128 atoms): from 57 s (1 face) to 8.1 min (14 faces) on 16 vCPUs (Intel Xeon), summing to 11 min.", "r²SCAN relaxation in a fixed cell, 6 runs (cell with vacuum): from 27 s (33 atoms, 12 k-points, 5 steps) to 3.1 min (66 atoms, 9 k-points, 7 steps) on 16 vCPUs, summing to 8.3 min.", "r²SCAN single point, 7 runs (cell with vacuum): from 7 s (44 atoms, 6 k-points) to 27 s (44 atoms, 12 k-points) on 16 vCPUs, summing to 2.4 min.", "r²SCAN single point, 5 runs: from 3 s (11 atoms, 100 k-points) to 9 s (33 atoms, 9 k-points, cell with vacuum) on 4 vCPUs (AMD EPYC), summing to 27 s.", "r²SCAN single point with band energies, 3 runs (cell with vacuum): from 40 s (44 atoms, 20 k-points, bands at 38 k-points) to 2.0 min (66 atoms, 12 k-points, bands at 29 k-points) on 16 vCPUs, summing to 3.7 min.", "r²SCAN single point with band energies, 2 runs (11 atoms, bands at 1 k-point): 2 s (48 k-points) and 3 s (75 k-points) on 4 vCPUs (AMD EPYC).", "HSE06 single point with band energies (11 atoms, 48 k-points, bands at 2 k-points): 15 s on 16 vCPUs (AMD EPYC).", "HSE06 single point, 3 runs (cell with vacuum): from 89 s (33 atoms, 9 k-points) to 7.2 min (44 atoms, 6 k-points) on 16 vCPUs, summing to 10 min.", "Together these used 9.7 vCPU-hours.", "These runs were for 3 cuts of its faces together."]}}